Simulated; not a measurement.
{"formula": "AgCdInS3", "space_group": "Cm", "property": "point defect", "of": {"defect": "Sr on Ag's site"}, "method": {"name": "r²SCAN+rVV10 supercell at one k-point, searched from several starting structures in PBEsol, corrected for its size, and set against HSE06's band edges", "program": "VASP 6.6.1, with our DFT code for the band edges and the permittivity, and pydefect 0.10.1 for the correction"}, "notes": ["Charges from +1 to −1 were calculated, in a supercell of 48 atoms whose images lie 10.0 Å apart. There, at one mean-value k-point, away from Γ, VASP relaxed eleven defect structures with PBEsol, and then, with r²SCAN+rVV10, the best at each charge that the defect held. A relaxation stops, often at its first step in the second functional, once it is predicted to gain under 4 meV more in the first or 8 meV in the second, and that gain is counted. One that runs out of steps may have up to 50 meV left. The size correction (after Kumagai and Oba) uses a static permittivity of 9.2 to 10.3 by axis.", "Only the nearest neighbours are listed, so longer bonds may be left out.", "The remaining notes are on the crystal's structure and ground state.", "r²SCAN+rVV10 puts Cu's and Ag's filled d levels too high, so such a compound's gap is typically 0.6 to 1.1 eV too narrow, and can close."], "caution": "Some of these results are doubtful; see the notes after them.", "values": {"host_band_gap_eV": 1.25, "stable_charges": [1, 0], "transition_levels": [{"charges": "+1/0", "above_valence_band_eV": 1.23, "below_conduction_band_eV": 0.02, "kind": "shallow donor"}], "formation_energy_with_fermi_level_at_valence_band_top_eV": {"+1": 0.55, "0": 1.78}, "formation_energy_with_fermi_level_in_mid_gap_eV": 1.18, "growth_for_these_energies": {"favours_the_defect": "most", "chemical_potentials_from_elements_at_0_K_eV": {"Sr": -4.66, "Ag": 0.0}, "in_equilibrium_with": ["the phases into which the crystal would decompose, in its place", "elemental Ag", "solid Ag₂S from the Materials Project", "solid SrS from the Materials Project"]}}, "structure": {"cell": {"a": 13.647, "b": 4.076, "c": 5.87, "beta": 115.59}, "sites": [["Ag", "2a", 0, 0, 0], ["Cd", "2a", 0.3358, 0, 0.3373], ["In", "2a", 0.6627, 0, 0.6511], ["S", "2a", 0.167, 0, 0.9073], ["S", "2a", 0.5004, 0, 0.2547], ["S", "2a", 0.829, 0, 0.5848]], "relaxed_in": "r²SCAN+rVV10", "starting_structure": "a calculated one, made by putting other elements into a structure from the Materials Project or the Crystallography Open Database and relaxing it with the learned potential PET-OMat"}, "ground_state": {"method": "r²SCAN+rVV10", "program": "our DFT code", "energy_above_hull_meV_per_atom": 20, "magnetic_order": "none"}, "notes_on_the_results": {"notes": ["Aligned by the mean electrostatic potential, HSE06's valence-band top lies 0.46 eV below r²SCAN+rVV10's, and its conduction-band bottom 0.24 eV above r²SCAN+rVV10's, whose gap is 0.55 eV with the supercell's settings. Unless it is said below, a deep level stays put while those edges move, so its depth changes by that edge's shift.", "The level (+1/0) is shallow: no deeper state of its electron was found by a search that began in PBEsol, and a hydrogen-like model with a calculated band mass of 0.15 free-electron masses binds it by roughly 0.022 eV.", "At a charge of +1, it has 4 S at 2.78 to 2.82 Å, where Ag had 4 S at 2.53 to 2.56 Å.", "These energies put the crystal 20 meV per atom above its competing phases of other formulas, which is within the functional's error, so it is taken as level with them, which narrows the chemical potentials' range or fixes them.", "At a charge of −1 the extra electrons spread widely from each of the search's usual starting structures that settled in PBEsol, whose conduction band lies too low. So four distorted starting structures were relaxed again at a k-point where that band lies 0.31 eV higher. The lowest structure that kept those electrons localised was relaxed in r²SCAN+rVV10 at the usual k-point, and kept them there too.", "With the Fermi level at the valence-band top, the formation energy is 4.01 eV at a charge of −1. By these runs that charge is never stable, and in a larger cell the defect may not keep it."], "on_the_method": {"known_error": "Twenty donors' levels were 0.15 eV from measured ones on average, but the seven deeper than 0.1 eV were 0.4 off and the worst 1.4; formation energies were 0.5 eV off for Schottky and Frenkel pairs, nearly all in halides, and a like calculation of neutral oxygen vacancies was 0.8 eV off."}}, "run_times": {"this_property": ["Our DFT code, r²SCAN single point, 2 runs (6 atoms): 6 s (64 k-points) and 18 s (243 k-points) on 4 vCPUs (Intel Xeon).", "Our DFT code, r²SCAN single point with band energies, 2 runs (6 atoms, 144 k-points): 10 s (bands at 10 k-points) and 29 s (bands at 283 k-points) on 4 vCPUs (Intel Xeon).", "Our DFT code, HSE06 single point with band energies (6 atoms, 135 k-points, bands at 1 k-point): 2.4 min on 16 vCPUs (Intel Xeon).", "Our DFT code, r²SCAN single point with band energies (6 atoms, 135 k-points, bands at 4 k-points): 5 s on 4 vCPUs (Intel Xeon 6975P-C).", "Our DFT code, r²SCAN DFPT Γ-point phonons, permittivity and Born charges with their ground state (6 atoms, 243 k-points, further k-points of its own for the field's response): 7 s on one H100 GPU.", "pydefect, finite-size charge corrections, 14 runs: 2 to 3 s each on 4 vCPUs, summing to 38 s.", "Its runs, timed or not, include those on the perfect crystal, and any on an element, but not those behind its hull of competing phases."]}}